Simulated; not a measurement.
{"formula": "Ti8Ga4CN3", "space_group": "P-3m1", "property": "Bader charges", "method": {"name": "r²SCAN, with Bader's analysis of the density", "program": "our DFT code", "known_error": "In our tests on over 100 crystals, our DFT code's and VASP's mean charges of an element differed by 0.01 e in the median, and by about 0.3 e at most, in perchlorates, where our DFT code's match a calculation with all the electrons."}, "notes": ["A Bader charge is not an oxidation state: in a salt it's usually smaller, and in an alloy it also counts how the atoms share the space.", "Our own script averages the atoms' charges, and gives any maximum of the density on a bond between two like atoms of a non-metal or metalloid to those atoms.", "Electrons between the atoms, as in an electride, count as an atom's unless the density has a maximum there."], "structure": {"cell": {"a": 3.018, "c": 26.504}, "sites": [["Ti", "2d", "1/3", "2/3", 0.0437], ["Ti", "2d", "1/3", "2/3", 0.2083], ["Ti", "2d", "1/3", "2/3", 0.5432], ["Ti", "2d", "1/3", "2/3", 0.7055], ["Ga", "2d", "1/3", "2/3", 0.3756], ["Ga", "2d", "1/3", "2/3", 0.8736], ["C", "1a", 0, 0, 0], ["N", "1b", 0, 0, 0.5], ["N", "2c", 0, 0, 0.2511]], "relaxed_in": "r²SCAN", "starting_structure": "a calculated one, made by putting other elements into a structure from the Materials Project or the Crystallography Open Database and relaxing it with the learned potential PET-OMat"}, "values": {"mean_charges_e": {"Ti": 1.47, "Ga": -1.0, "C": -2.05, "N": -1.91}, "mean_basin_volumes_Å3": {"Ti": 9.7, "Ga": 21.1, "C": 12.6, "N": 11.5}}, "ground_state": {"method": "r²SCAN", "program": "our DFT code", "energy_above_hull_meV_per_atom": 2, "magnetic_order": "none"}, "run_times": {"this_property": ["Our DFT code, r²SCAN single point with Bader charges (16 atoms, 512 k-points): 14 s on 16 vCPUs (AMD EPYC)."]}}